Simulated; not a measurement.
{"formula": "RbTaCl6", "space_group": "C2/c", "property": "electric field gradients and quadrupole couplings", "method": {"name": "r²SCAN+rVV10", "program": "dft", "known_error": "In our tests on 74 crystals, 83 quadrupole couplings of various elements lay typically 10% from the measured ones, and within 25% four times in five, though small ones can be far off."}, "notes": ["The gradients are for atoms at rest. Vzz is the tensor's principal value of largest size. A coupling is the size of eQVzz/h, for the isotope's tabulated quadrupole moment Q (Stone, IAEA, INDC(NDS)-0833, 2021). A site's number counts its element's sites in the structure's order.", "Spin–orbit coupling is left out, which can move the gradients at and beside Ta. In our tests it moved some heavy elements' by next to nothing, and Bi's in Bi₂Se₃ by over half.", "The remaining notes are on the crystal's structure and ground state.", "The gap of a halide in r²SCAN+rVV10 is typically 25 to 35% too narrow, by our tests."], "caution": "Some of these results are doubtful; see the notes after them.", "structure": {"cell": {"a": 11.859, "b": 6.144, "c": 11.963, "beta": 101.55}, "sites": [["Rb", "4e", 0, 0.0983, 0.25], ["Ta", "4c", 0.25, 0.25, 0], ["Cl", "8f", 0.0782, 0.4004, 0.8945], ["Cl", "8f", 0.147, 0.0618, 0.5351], ["Cl", "8f", 0.214, 0.413, 0.1678]], "relaxed_in": "r²SCAN+rVV10", "starting_structure": "a calculated one from the Materials Project"}, "values": {"sites": {"Rb": {"Vzz_1e21_V_per_m2": -0.27, "asymmetry": 0.54, "isotope": "87Rb", "quadrupole_coupling_size_MHz": 0.856, "highest_NQR_line_MHz": 0.448}, "Ta": {"Vzz_1e21_V_per_m2": -0.7, "asymmetry": 0.84, "isotope": "181Ta", "quadrupole_coupling_size_MHz": 53.7, "highest_NQR_line_MHz": 10.6}, "Cl1": {"Vzz_1e21_V_per_m2": 8.51, "asymmetry": 0.17, "Vzz_axis": "towards a neighbouring Ta", "isotope": "35Cl", "quadrupole_coupling_size_MHz": 16.8, "highest_NQR_line_MHz": 8.44}, "Cl2": {"Vzz_1e21_V_per_m2": 7.76, "asymmetry": 0.19, "Vzz_axis": "towards a neighbouring Ta", "isotope": "35Cl", "quadrupole_coupling_size_MHz": 15.3, "highest_NQR_line_MHz": 7.71}, "Cl3": {"Vzz_1e21_V_per_m2": 7.94, "asymmetry": 0.3, "Vzz_axis": "towards a neighbouring Ta", "isotope": "35Cl", "quadrupole_coupling_size_MHz": 15.7, "highest_NQR_line_MHz": 7.96}}}, "ground_state": {"method": "r²SCAN+rVV10", "program": "dft", "energy_above_hull_meV_per_atom": 0, "magnetic_order": "none"}, "notes_on_the_results": {"notes": ["By Löwdin's projections, Cl1's p orbital along the axis of Vzz holds 1.70 electrons, and the two across it 1.85 each on average; Cl2's p orbital along the axis of Vzz holds 1.70 electrons, and the two across it 1.84 each on average; Cl3's p orbital along the axis of Vzz holds 1.70 electrons, and the two across it 1.84 each on average. These counts move charge from anions to cations, so they compare only between sites with like neighbours, and to about 0.03 electron. In our tests an imbalance of under 0.2 electron followed the gradient poorly.", "Where the asymmetry is near 1, Vzz's sign and axis say little."]}, "run_times": {"this_property": ["r²SCAN+rVV10 single point with electric field gradients (16 atoms, 98 k-points): 10 s on 16 vCPUs (AMD EPYC).", "r²SCAN+rVV10 single point (16 atoms, 98 k-points): 16 s on 16 vCPUs (AMD EPYC).", "Together these used 6.9 vCPU-minutes."]}}